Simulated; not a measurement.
{"formula": "BiB3O6", "space_group": "P2_1/c", "property": "point defect", "of": {"defect": "O vacancy", "site": ["O", "4e", 0.1929, 0.5296, 0.3215]}, "method": {"name": "HSE06 supercell at one k-point, with the atoms held where r²SCAN left them after a search in PBEsol, and corrected for its size", "program": "VASP 6.6.1, with our DFT code for the band gap and the permittivities, and pydefect 0.10.1 for the correction", "known_error": "Seven anion vacancies' levels were 0.5 eV from measured ones on average."}, "notes": ["In such a compound of Bi, HSE06's gap may be too wide as well as too narrow, and the levels' depths err with it.", "The remaining notes are on the crystal's structure and ground state.", "With spin–orbit coupling a gap in r²SCAN is usually too narrow, so it needn't be nearer the real one than the gap without."], "caution": "Some of these results are doubtful; see the notes after them.", "values": {"host_band_gap_eV": 4.93, "stable_charges": [2, 0], "further_charges_may_be_stable": true, "transition_levels": [{"charges": "+2/0", "above_valence_band_eV": 3.63, "below_conduction_band_eV": 1.3}]}, "structure": {"cell": {"a": 4.263, "b": 11.713, "c": 7.278, "beta": 91.02}, "sites": [["Bi", "4e", 0.1609, 0.1149, 0.3695], ["B", "4e", 0.2, 0.0926, 0.8687], ["B", "4e", 0.3105, 0.6253, 0.4348], ["B", "4e", 0.319, 0.6614, 0.7941], ["O", "4e", 0.1481, 0.6266, 0.6173], ["O", "4e", 0.1929, 0.5296, 0.3215], ["O", "4e", 0.2117, 0.7223, 0.3246], ["O", "4e", 0.2288, 0.5795, 0.9389], ["O", "4e", 0.3441, 0.1581, 0.7258], ["O", "4e", 0.3559, 0.1162, 0.0411]], "relaxed_in": "r²SCAN", "starting_structure": "a calculated one from the Materials Project"}, "ground_state": {"method": "r²SCAN", "program": "our DFT code", "energy_above_hull_meV_per_atom": 0, "magnetic_order": "none"}, "notes_on_the_results": {"notes": ["Charges from +2 to 0 were calculated, in a supercell of 120 atoms whose images lie 8.5 Å apart. There, at one mean-value k-point, away from Γ, VASP relaxed nine defect structures with PBEsol, and then, with r²SCAN, the best at each charge that the defect held. A relaxation stops, often at its first step in the second functional, once it is predicted to gain under 4 meV more in the first or 8 meV in the second, and that gain is counted. One that runs out of steps may have up to 50 meV left. The size correction (after Kumagai and Oba) uses a static permittivity of 11 to 26 by axis. Of three sites it is on the one that is lowest at a charge of +2, by 0.28 and 0.52 eV in PBEsol. Its other charges were started only there, and on another site its levels may differ. Of the six sites that O has, only three were calculated.", "VASP then ran HSE06 on three of the defect's structures and on the perfect cell, with the atoms held. Those are the states that were stable in r²SCAN or might become so, and the hybrid hasn't tested any other charge. The valence-band top is the perfect cell's highest level, moved by r²SCAN's step from its k-point to the true top, and the gap of 4.9 eV is HSE06's by our DFT code. These values leave out spin–orbit coupling, which narrows the ground state's gap by 0.54 eV.", "As the Fermi level rises through the gap, the defect's charge goes from +2 to 0. (+2/0) lies 3.63 eV above the valence-band top and 1.30 eV below the conduction-band bottom. It takes more than one electron at once (negative U), and there the charge +1 lies 0.15 eV higher. No negative state was found to be stable in the gap.", "Counting from the valence-band top, the study from r²SCAN's energies, in the same gap, has (+2/0) at 3.67 eV.", "At a charge of +2, its 2 nearest B (at first 1.47 Å away) move about 0.4 Å outwards. At a charge of 0, its 2 nearest B (at first 1.47 Å away) move by 0.1 to 0.3 Å outwards.", "No run was made at a negative charge, since the search stops where PBEsol shows no level of the defect's own for more electrons, so such a state isn't ruled out.", "Another form of this crystal is 4 meV per atom lower, so this one may be unstable to a distortion that this supercell can't hold.", "The remaining notes are on the crystal's structure and ground state.", "Without spin–orbit coupling, a wide gap in r²SCAN of an oxide of Bi is typically within about 10% of the measured edge of absorption."]}, "run_times": {"this_property": ["Our DFT code, r²SCAN single point (40 atoms, 24 k-points): 19 s on 4 vCPUs (AMD EPYC).", "Our DFT code, HSE06 single point with band energies (40 atoms, 20 k-points, bands at 4 k-points): 2.9 min on 16 vCPUs (AMD EPYC).", "Our DFT code, r²SCAN single point with band energies (40 atoms, 56 k-points, bands at 4 k-points): 15 s on 16 vCPUs (AMD EPYC).", "Our DFT code, r²SCAN DFPT Γ-point phonons, permittivity and Born charges with their ground state (40 atoms, 24 k-points, further k-points of its own for the field's response): 87 s on 16 vCPUs (AMD EPYC).", "pydefect, finite-size charge corrections, 10 runs: 2 to 4 s each on 4 vCPUs, summing to 27 s.", "Its runs, timed or not, include those on the perfect crystal, and the semilocal search for the defect's structures."]}}